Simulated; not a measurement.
{"material": "amorphous SiO₂/largely crystalline HfO₂ with an oxide layer of 75% Sr and 25% Ti", "family": "dipole layers between amorphous silica and largely crystalline hafnia", "design": {"dopant": "Ti", "codopant": "Sr", "share": 75}, "added_cations_1e14_per_cm2": {"Sr": 5.44, "Ti": 1.81}, "method": "Learned potentials made this structure. NEP89 quenched the two films, and PET-MAD relaxed them, and then, with every mass set to 25 u, melted the middle of the stack at 5000 K, held it at 3200 K for 4.5 ps, cooled it to 1400 K in 9 ps and then to 100 K, and relaxed it. r²SCAN at 500 eV (PAW, Γ point, dipole correction) then relaxed it for up to 12 steps, towards 0.12 eV/Å. Atoms tagged 0 stayed where the potentials put them, and those tagged 2 moved as one body. The undoped stacks' and crystalline oxides' values were calculated beforehand in the DFT code, with the same PAW files. A threshold shift is the vacuum step of a blank, which is the same stack with a layer of HfO₂, less this stack's.", "check_against_measurements": "This method missed its check: for six elements, differences between mean shifts were 0.32 V off, where 0.25 was allowed and predicting no change gives 0.44. That supports a large change's direction, and not its size. The other quantities are unchecked. Measured with Sr alone, in other stacks: the most negative of five caps of unknown dose (Kirsch et al., Applied Physics Letters, 2008), whose shifts were 0.25 to 0.6 V in size (Sivasubramani et al., VLSI Symposium 2007). Measured with Ti alone, in other stacks: about +0.25 V for 1 nm of its oxide (Maeng et al., Applied Physics Letters 96, 082905, 2010).", "limits": "There is no silicon channel, gate metal or fixed charge, and the layer was put at the interface by hand. The potentials have no explicit long-range electrostatics. PET-MAD's energies favour large dipoles more than r²SCAN's do, so it probably exaggerates differences between layers. The slab's free faces can set its gap. The melt's height is fixed by an assumed volume for each oxide, which the added thickness mostly repeats.", "note": "This is one small glass. Its step scatters from glass to glass by 0.6 to 1.2 V, depending on the layer, so only the mean of many is a prediction. A state's shares are as the DFT code divides it among the atoms, and another division would give other shares.", "zero_of_the_shifts": "The blank only adds HfO₂ to HfO₂, which should shift nothing, yet its vacuum step lies 0.26 ± 0.05 V from that of the stack with no layer, for an unknown cause. So the zero of these shifts is unsure by about that much, and those from the blank were mostly more negative than the measured ones.", "threshold_shift_of_all_cells_V": {"mean": -0.927, "standard_error": 0.08, "cells": 128, "mean_from_the_stack_with_no_layer": -0.662}, "r2SCAN": {"vacuum_step_hafnia_less_silica_eV": -0.763, "slab_gap_eV": 3.557, "highest_filled_state_shares": {"Si": 0.02, "O": 0.95, "Hf": 0.01, "Sr": 0.01, "Ti": 0.0}, "lowest_empty_state_shares": {"Si": 0.0, "O": 0.25, "Hf": 0.04, "Sr": 0.03, "Ti": 0.68}, "threshold_shift_V": -1.379, "largest_force_left_eV_per_angstrom": 0.087, "dopants": {"Sr": {"effective_coordination_number": 5.83, "oxygen_bond_angstrom": 2.571, "share_of_its_oxygens_on_Si": 0.55, "share_of_its_oxygens_on_Hf": 0.45}, "Ti": {"effective_coordination_number": 4.46, "oxygen_bond_angstrom": 1.872, "share_of_its_oxygens_on_Si": 0.12, "share_of_its_oxygens_on_Hf": 0.62}}, "Si_O_Si_bridges": 43, "oxygens_on_one_Si": 10, "O_O_bonds": 0}, "structure_from_the_learned_potentials": {"cell_angstrom": [10.5, 10.5, 29.0], "elements": "Si Si O O O Si O Si Si O O Si O O Si O O O O O O Si O O Si Si Si Si O O O Si O O O O Si O Si O O O O O Si O O O Si O O Si O Si O O Si O O O Si O Si O O O O O Si O Si O Hf O Hf O O O O O O O O O Hf Hf Hf Hf O O O O O O O Hf Hf Hf O O O O O Hf Hf O O O O Hf O Hf O O O Hf O Hf Hf O Hf O O Hf O O O O Hf Hf Hf O Hf O O O O O Hf O Hf O O O O Sr Sr O O Ti O O Sr O Sr Ti O O Sr O Sr O", "tags": "110100111011100001001011010000100110001000000011011111000101111100111011111111111121212121222112112221222221222212122122121212212121112121111222111111111111111111", "positions_angstrom": [[8.79, 3.54, 13.253], [5.781, 7.56, 9.515], [6.332, 1.3, 5.2], [4.598, 3.486, 14.477], [5.314, 8.679, 8.408], [4.929, 1.329, 6.054], [3.767, 0.954, 12.385], [7.498, 3.65, 10.495], [1.716, 9.256, 13.036], [9.841, 3.925, 6.928], [6.075, 4.241, 10.796], [10.352, 9.572, 15.229], [1.06, 3.347, 11.487], [1.359, 10.039, 5.447], [8.41, 9.022, 7.395], [3.289, 8.158, 5.627], [5.456, 6.79, 6.424], [8.548, 4.094, 11.726], [3.045, 9.826, 7.64], [9.927, 9.384, 6.966], [4.509, 6.677, 10.052], [8.284, 3.799, 7.389], [1.949, 9.839, 11.521], [10.39, 10.29, 16.732], [10.483, 0.13, 6.092], [10.074, 7.114, 12.219], [7.74, 1.018, 5.975], [6.879, 6.454, 7.118], [4.402, 2.863, 6.134], [0.426, 1.409, 6.962], [2.262, 1.503, 10.203], [3.821, 6.833, 6.406], [3.861, 0.31, 5.364], [7.584, 1.996, 10.584], [9.14, 6.829, 13.452], [8.003, 7.577, 6.79], [0.567, 2.962, 7.354], [3.082, 6.84, 7.885], [0.825, 2.222, 10.348], [7.867, 2.301, 6.961], [8.279, 9.181, 8.987], [9.19, 0.723, 5.221], [6.716, 6.516, 8.738], [3.444, 5.372, 5.78], [4.472, 10.071, 8.413], [1.948, 3.514, 6.779], [8.704, 1.844, 13.018], [4.202, 10.342, 9.989], [2.856, 9.693, 6.01], [7.506, 3.81, 14.245], [10.139, 1.25, 10.851], [3.468, 5.797, 9.092], [6.642, 8.166, 10.77], [8.634, 1.206, 11.508], [8.104, 3.951, 8.981], [0.556, 2.949, 8.972], [3.469, 4.04, 6.73], [0.972, 7.854, 12.763], [7.447, 10.14, 6.757], [5.731, 10.449, 14.031], [4.18, 0.081, 13.772], [3.26, 9.185, 13.622], [1.502, 4.93, 11.529], [0.2, 5.839, 11.43], [3.98, 4.497, 8.235], [5.157, 0.792, 7.588], [2.432, 5.273, 10.207], [8.141, 10.157, 11.538], [3.077, 0.386, 11.018], [7.414, 4.981, 6.693], [8.139, 8.872, 10.556], [9.346, 7.947, 11.025], [7.725, 6.57, 19.658], [0.559, 7.987, 18.188], [7.689, 1.216, 19.613], [5.696, 6.134, 14.514], [7.754, 7.912, 18.121], [7.662, 10.437, 17.891], [9.533, 5.439, 20.018], [3.374, 0.887, 14.953], [5.832, 5.43, 19.651], [7.917, 2.615, 18.187], [2.463, 9.599, 23.791], [6.02, 7.962, 20.077], [2.461, 2.914, 22.265], [2.176, 3.786, 18.24], [5.96, 8.163, 22.271], [9.405, 9.145, 18.276], [4.211, 6.76, 21.785], [6.054, 2.64, 20.036], [9.462, 9.595, 23.796], [7.71, 9.282, 21.978], [2.46, 1.538, 23.738], [9.401, 7.951, 20.116], [3.175, 6.984, 15.759], [4.213, 0.249, 23.363], [4.203, 2.147, 16.281], [9.482, 3.964, 18.666], [2.461, 6.789, 23.741], [0.711, 9.282, 21.975], [0.714, 6.761, 21.784], [4.173, 2.962, 18.273], [0.711, 4.032, 21.973], [5.961, 2.915, 22.266], [7.712, 0.248, 23.364], [2.459, 4.347, 23.792], [7.709, 6.762, 21.785], [4.388, 7.792, 18.042], [4.21, 1.511, 21.782], [7.712, 5.498, 23.364], [0.714, 1.51, 21.78], [9.461, 2.914, 22.265], [7.872, 5.116, 18.135], [5.962, 4.343, 23.794], [5.881, 0.111, 19.738], [4.211, 5.498, 23.366], [7.712, 1.51, 21.781], [6.029, 9.158, 18.164], [0.712, 5.498, 23.363], [9.462, 6.785, 23.738], [0.79, 1.269, 19.735], [4.212, 4.033, 21.977], [2.46, 7.815, 20.201], [9.461, 8.164, 22.269], [9.585, 0.131, 19.62], [4.214, 9.285, 21.974], [9.461, 1.534, 23.734], [2.679, 5.46, 19.276], [2.462, 8.165, 22.268], [4.203, 1.271, 19.525], [0.712, 0.249, 23.361], [4.55, 0.467, 17.548], [4.197, 6.729, 19.716], [0.57, 5.106, 17.959], [5.961, 9.592, 23.8], [2.431, 0.25, 19.276], [9.462, 4.345, 23.792], [2.379, 2.712, 20.1], [6.204, 3.897, 18.332], [9.448, 2.638, 20.216], [0.784, 6.646, 19.594], [5.962, 1.533, 23.733], [7.712, 4.033, 21.975], [5.958, 6.784, 23.74], [0.824, 10.293, 13.981], [7.134, 8.269, 13.989], [0.914, 5.996, 14.952], [0.63, 8.212, 15.461], [8.828, 9.673, 14.767], [4.842, 6.916, 16.153], [2.332, 5.01, 12.894], [5.855, 8.504, 16.176], [1.74, 2.594, 13.921], [2.514, 3.262, 16.312], [4.701, 5.207, 12.354], [5.972, 4.36, 15.159], [0.544, 2.54, 18.202], [10.158, 3.838, 14.023], [7.71, 1.13, 15.523], [5.346, 5.197, 16.873], [2.416, 9.119, 17.049], [6.101, 2.83, 16.438]]}, "structure_after_r2SCAN": {"cell_angstrom": [10.5, 10.5, 29.0], "elements": "Si Si O O O Si O Si Si O O Si O O Si O O O O O O Si O O Si Si Si Si O O O Si O O O O Si O Si O O O O O Si O O O Si O O Si O Si O O Si O O O Si O Si O O O O O Si O Si O Hf O Hf O O O O O O O O O Hf Hf Hf Hf O O O O O O O Hf Hf Hf O O O O O Hf Hf O O O O Hf O Hf O O O Hf O Hf Hf O Hf O O Hf O O O O Hf Hf Hf O Hf O O O O O Hf O Hf O O O O Sr Sr O O Ti O O Sr O Sr Ti O O Sr O Sr O", "tags": "110100111011100001001011010000100110001000000011011111000101111100111011111111111121212121222112112221222221222212122122121212212121112121111222111111111111111111", "positions_angstrom": [[8.906, 3.472, 13.175], [5.767, 7.555, 9.506], [6.332, 1.3, 5.2], [4.7, 3.36, 14.266], [5.314, 8.679, 8.408], [4.929, 1.329, 6.054], [3.714, 0.938, 12.336], [7.529, 3.593, 10.482], [1.748, 9.171, 12.862], [9.841, 3.925, 6.928], [6.115, 4.183, 10.811], [10.505, 9.549, 14.999], [1.11, 3.255, 11.459], [1.359, 10.039, 5.447], [8.41, 9.022, 7.395], [3.289, 8.158, 5.627], [5.456, 6.79, 6.424], [8.634, 4.019, 11.66], [3.045, 9.826, 7.64], [9.927, 9.384, 6.966], [4.503, 6.666, 10.039], [8.284, 3.799, 7.389], [2.01, 9.751, 11.346], [10.582, 10.228, 16.509], [10.483, 0.13, 6.092], [10.099, 6.999, 12.138], [7.74, 1.018, 5.975], [6.879, 6.454, 7.118], [4.402, 2.863, 6.134], [0.426, 1.409, 6.962], [2.295, 1.462, 10.092], [3.821, 6.833, 6.406], [3.861, 0.31, 5.364], [7.632, 1.936, 10.548], [9.268, 6.691, 13.439], [8.003, 7.577, 6.79], [0.567, 2.962, 7.354], [3.082, 6.84, 7.885], [0.858, 2.159, 10.299], [7.867, 2.301, 6.961], [8.279, 9.181, 8.987], [9.19, 0.723, 5.221], [6.716, 6.516, 8.738], [3.444, 5.372, 5.78], [4.472, 10.071, 8.413], [1.948, 3.514, 6.779], [8.813, 1.778, 12.951], [4.285, 10.361, 9.983], [2.856, 9.693, 6.01], [7.635, 3.747, 14.15], [10.185, 1.16, 10.764], [3.46, 5.79, 9.085], [6.607, 8.174, 10.763], [8.696, 1.14, 11.448], [8.104, 3.951, 8.981], [0.556, 2.949, 8.972], [3.469, 4.04, 6.73], [0.994, 7.795, 12.511], [7.447, 10.14, 6.757], [5.754, 10.397, 13.865], [4.194, -0.019, 13.645], [3.301, 9.086, 13.439], [1.492, 4.854, 11.495], [0.179, 5.73, 11.307], [3.98, 4.497, 8.235], [5.157, 0.792, 7.588], [2.456, 5.223, 10.201], [8.2, 10.096, 11.528], [3.096, 0.364, 10.942], [7.414, 4.981, 6.693], [8.123, 8.824, 10.539], [9.235, 7.793, 11.003], [7.894, 6.46, 19.364], [0.708, 7.841, 17.836], [7.883, 1.104, 19.337], [5.788, 6.04, 14.291], [7.925, 7.794, 17.83], [7.838, 10.32, 17.635], [9.715, 5.332, 19.716], [3.398, 0.707, 14.881], [6.005, 5.323, 19.379], [8.097, 2.495, 17.892], [2.646, 9.482, 23.497], [6.195, 7.852, 19.788], [2.643, 2.798, 21.972], [2.35, 3.677, 17.985], [6.143, 8.047, 21.977], [9.566, 9.028, 18.004], [4.394, 6.644, 21.491], [6.237, 2.526, 19.754], [9.645, 9.478, 23.502], [7.893, 9.166, 21.684], [2.643, 1.422, 23.444], [9.59, 7.844, 19.811], [3.296, 6.867, 15.55], [4.396, 0.133, 23.069], [4.354, 2.039, 16.049], [9.655, 3.858, 18.375], [2.644, 6.673, 23.447], [0.894, 9.166, 21.681], [0.897, 6.645, 21.49], [4.337, 2.832, 18.016], [0.894, 3.916, 21.679], [6.144, 2.799, 21.972], [7.895, 0.132, 23.07], [2.642, 4.231, 23.498], [7.892, 6.646, 21.491], [4.546, 7.704, 17.778], [4.393, 1.395, 21.488], [7.894, 5.382, 23.07], [0.896, 1.394, 21.486], [9.644, 2.798, 21.971], [8.031, 5.004, 17.858], [6.145, 4.227, 23.501], [6.076, -0.002, 19.501], [4.394, 5.382, 23.072], [7.895, 1.394, 21.487], [6.188, 9.06, 17.908], [0.895, 5.382, 23.069], [9.644, 6.669, 23.444], [0.963, 1.158, 19.447], [4.394, 3.916, 21.683], [2.628, 7.711, 19.898], [9.644, 8.048, 21.976], [9.768, 0.018, 19.344], [4.397, 9.168, 21.68], [9.644, 1.418, 23.44], [2.856, 5.36, 18.982], [2.645, 8.049, 21.974], [4.392, 1.147, 19.268], [0.895, 0.133, 23.068], [4.787, 0.345, 17.313], [4.369, 6.616, 19.436], [0.744, 5.006, 17.651], [6.143, 9.476, 23.506], [2.609, 0.15, 18.982], [9.645, 4.229, 23.499], [2.548, 2.599, 19.821], [6.376, 3.782, 18.079], [9.623, 2.53, 19.92], [0.963, 6.546, 19.284], [6.145, 1.416, 23.439], [7.895, 3.916, 21.682], [6.141, 6.668, 23.446], [0.865, 10.31, 13.707], [7.244, 8.167, 13.802], [0.962, 5.922, 14.933], [0.908, 8.246, 15.106], [8.953, 9.549, 14.626], [4.964, 6.821, 15.934], [2.296, 4.974, 12.867], [6.001, 8.397, 15.92], [1.803, 2.469, 13.823], [2.676, 3.168, 16.077], [4.635, 5.164, 12.265], [6.062, 4.275, 14.949], [0.716, 2.439, 17.924], [10.262, 3.762, 13.957], [7.808, 1.03, 15.337], [5.465, 5.098, 16.648], [2.606, 9.072, 16.772], [6.235, 2.738, 16.205]]}, "run_times": ["melt and quench of 2 cells with the learned potential PET-MAD, 64 runs (162 atoms): 2,042 to 5,028 s each on 4 vCPUs (AMD EPYC, Intel Xeon).", "r²SCAN relaxation, 128 runs (162 atoms): 118 to 1,230 s each on 16 vCPUs (AMD EPYC, Intel Xeon).", "HSE06 single point, 4 runs (162 atoms): 370 to 527 s each on 16 vCPUs (AMD EPYC)."]}